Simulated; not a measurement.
{"formula": "CrBr2", "space_group": "C2/m", "property": "Bader charges", "method": {"name": "r²SCAN+U+rVV10 (U = 1 eV on Cr), with Bader's analysis of the density", "program": "our DFT code", "known_error": "In our tests on over 100 crystals, our DFT code's and VASP's mean charges of an element differed by 0.01 e in the median, and by about 0.3 e at most, in perchlorates, where our DFT code's match a calculation with all the electrons."}, "notes": ["A Bader charge is not an oxidation state: in a salt it's usually smaller, and in an alloy it also counts how the atoms share the space.", "Our own script averages the atoms' charges, and gives any maximum of the density on a bond between two like atoms of a non-metal or metalloid to those atoms.", "The remaining notes are on the crystal's structure and ground state.", "In our tests on five chlorides and bromides, the gap in r²SCAN with a U was up to 1.5 eV too narrow.", "r²SCAN+U+rVV10 can choose the wrong magnetic order, or give one to a crystal that really has none."], "caution": "The crystal's structure or ground state is in some doubt; see the notes after the results.", "values": {"mean_charges_e": {"Cr": 1.26, "Br": -0.63}, "mean_basin_volumes_Å3": {"Cr": 12.7, "Br": 33.7}}, "structure": {"cell": {"a": 7.079, "b": 3.64, "c": 6.235, "beta": 94.61}, "sites": [["Cr", "2a", 0, 0, 0], ["Br", "4i", 0.3511, 0, 0.756]], "relaxed_in": "r²SCAN+U+rVV10 (U = 1 eV on Cr)", "starting_structure": "a calculated one from the Materials Project"}, "ground_state": {"method": "r²SCAN+U+rVV10", "program": "our DFT code", "energy_above_hull_meV_per_atom": 0, "magnetic_order": "antiferromagnetic"}, "notes_on_the_results": {"notes": ["The remaining notes are on the crystal's structure and ground state.", "The lowest calculated mixture of competing phases rests on the fitted energy of Cr, with which that metal's compounds are usually off by 0.1 eV for each of its atoms, and seldom by over 0.3. Alloys and other metal-rich compounds of Cr are left out in r²SCAN+U+rVV10, and one of them might lower the mixture.", "In its magnetic order, a distortion strains the crystal by up to 0.2% and shifts atoms by up to 0.02 Å, which is averaged out in the structure that is given."]}, "run_times": {"this_property": ["Our DFT code, r²SCAN+U+rVV10 single point with Bader charges (12 atoms, 144 k-points, spin-polarised): 37 s on 16 vCPUs (AMD EPYC)."]}}